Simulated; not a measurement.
{"fragment": "H2O2", "formula": "H2O2", "face": "Ni(111)", "about": "Part of a network of reactions for the thermal atomic layer deposition of Ni on itself. The slab was cut from the crystal at rev-vdW-DF2's lattice (a = 3.497 Å), and is 6.1 Å thick, with its lowest 50% of atoms held. It's a magnet in rev-vdW-DF2, with up to 0.7 μB on an atom, and the learned potentials that proposed its structures take no spin. In rev-vdW-DF2's tests of this slab with Cl, CO and an adatom, a finer k-mesh than the energies' moved an energy of adsorption by up to 0.01 eV (0.8%), a wider cell (where the site was the same) by 0.007 eV (0.4%), and more held layers by 0.01 eV (0.6%), where the percentages are of those energies' mean size. r²SCAN+rVV10 makes the clean slab a stronger magnet than rev-vdW-DF2 does (0.81 μB an atom against 0.65), and can stand apart on it: counted from CH₄ and H₂, it puts a C atom 0.48 eV higher, against at most 0.13 on the pure metals without spin.", "method": "Plane-wave PAW DFT. rev-vdW-DF2 made the structures and vibrations, from starts that learned potentials proposed, and r²SCAN+rVV10, optB88-vdW and RPBE are single points on those structures. optB88-vdW is close kin to rev-vdW-DF2, so their agreement shows little, and RPBE has no dispersion, so it binds large fragments too weakly. A star marks what is adsorbed. Each fragment is alone in its cell on a clean face, where a film that grows is crowded and rough. Energies are electronic, with no zero-point energy unless they say so. The slab is Ni64, with its lowest 32 atoms held, in a cell of 0.85 nm² by 22.5 Å, with a dipole correction. Its k-mesh is 2×2 shifted for structures and 3×3 shifted for energies, which are extrapolated from a Gaussian smearing of 0.2 eV. Each energy had a search for lower electronic states. rev-vdW-DF2's also tested for a magnet, and the other methods have spin only where it found one. Free molecules and solids were relaxed in rev-vdW-DF2 too, in cells and meshes of their own, and each method has one cutoff for them and the slab. Atoms count as bonded within 1.22 times the sum of their covalent radii plus 0.1 Å, and hollows of different stacking aren't told apart. Wavenumbers are with the slab held still, so by the reduced mass the stretch of a bond to one of its atoms is too low, by up to about half where that atom is much the lighter.", "search": "The learned potential PET-MAD relaxed 40 starts, which were made by docking it at random sites. It then tried 16 changes to the lowest. Another learned potential relaxed 96 more starts. DFT relaxed 2 of the proposed structures.", "known_errors": ["Against 9 binding energies of H, O and small molecules on Ru, Rh and Ir, derived from measurements, the mean absolute error was 0.33 eV (29% of the mean size) in rev-vdW-DF2, 0.49 (43%) in r²SCAN+rVV10, 0.33 (29%) in optB88-vdW and 0.29 (25%) in RPBE. In rev-vdW-DF2, all of them were too strong. RPBE's error is mostly that of NH₃ and two alkanes, which it binds too weakly or not at all. In rev-vdW-DF2, 7 differences between them of over 0.2 eV (0.61 on average) were 25% off, and 100% had the right sign. So rev-vdW-DF2 missed our pass mark (0.2 eV and 25%, with differences under 50% off and 85% right in sign). Trends between faces are barely tested. No measured case had a halogen, a precursor or a large ligand, or was on Mo or a compound.", "A random 75 early fragments were searched again, about three times as hard and from another seed. In rev-vdW-DF2 that found a state over 0.1 eV lower (3% of a mean formation energy) in 6 of them, by at most 0.8 eV. The larger ones among them had had about 50 to 65 starts on PET-MAD, where later ones have 112."], "first_starts_that_became_something_else_on_PET-MAD": {"2 OH*": 12, "H2O* + O*": 3}, "adsorption_energy_eV": {"reaction": "H2O2(g) → H2O2*", "rev-vdW-DF2": -0.56, "r²SCAN+rVV10": -0.72, "optB88-vdW": -0.6, "RPBE": -0.04, "range": "0.68 eV, 142% of their mean size (0.16 eV without RPBE)", "signs": "agree"}, "formation_energy_eV": {"reaction": "2 H2O(g) → H2O2* + H2(g)", "rev-vdW-DF2": 2.88, "r²SCAN+rVV10": 2.91, "optB88-vdW": 2.8, "RPBE": 3.45, "range": "0.65 eV, 22% of their mean size (0.11 eV without RPBE)", "signs": "agree"}, "desorption": {"about": "Whole, by detailed balance with an ideal gas, assuming that every collision sticks with no barrier, on 15 sites a nm². It may react sooner. The adsorbate's atoms vibrate harmonically on a rigid slab, with imaginary modes and those under 50 cm⁻¹ raised to that, which understates the entropy of what is loosely bound.", "°C": [200, 300, 400], "rev-vdW-DF2_zero_point_change_on_adsorbing_eV": 0.01, "free_energy_of_adsorption_at_10_Pa_eV": {"rev-vdW-DF2": [0.53, 0.75, 0.97], "r²SCAN+rVV10": [0.37, 0.59, 0.81], "optB88-vdW": [0.5, 0.72, 0.93]}, "log10_rate_constant_per_s": {"rev-vdW-DF2": [9.8, 10.7, 11.3], "r²SCAN+rVV10": [8.1, 9.3, 10.1], "optB88-vdW": [9.4, 10.4, 11.0], "range": [1.7, 1.4, 1.2]}, "unbound_at_this_structure_or_too_weakly_bound_for_a_rate_in": ["RPBE"]}, "in_rev-vdW-DF2": {"bonded": "O to 1 Ni", "bonds_to_the_slab_Å": {"O1–Ni(s)": [2.06]}, "own_bonds_Å": {"O1–H2": 0.98, "O1–O3": 1.5, "O3–H4": 0.99}, "bader_charge_e": -0.06, "bader_charges_e": {"O1": -0.61, "H2": 0.57, "O3": -0.53, "H4": 0.52}, "work_function_eV": {"clean": 5.33, "with_it": 5.33}, "d_band_centre_of_the_bonded_atoms_when_clean_eV": -1.46, "moment_of_the_cell_μB": {"clean": 41.45, "with_it": 41.35}, "largest_move_of_a_slab_atom_Å": 0.11, "wavenumbers_cm-1": "49 63 87 158 244 262 518 687 1207 1334 3272 3493", "structure_Å": "O1 0.00 0.00 2.16; H2 0.18 -0.94 2.41; O3 1.06 0.71 2.94; H4 1.69 0.93 2.20; Ni(s) 0.10 0.07 0.11"}, "run_times": ["a search for a fragment's poses with the learned potential PET-MAD (68 atoms): 246 s on 16 vCPUs (AMD EPYC).", "relaxations with a learned potential, and not DFT (68 atoms): 17 s on one shared H100.", "rev-vdW-DF2 relaxation of a slab, 3 runs (64 to 68 atoms): 78 to 548 s each on 16 vCPUs (AMD EPYC, Intel Xeon).", "rev-vdW-DF2 single point on a slab, with a search for lower electronic states, 3 runs (64 to 68 atoms): 133 to 168 s each on 16 vCPUs (AMD EPYC, Intel Xeon).", "r²SCAN+rVV10 single point on a slab, with a search for lower electronic states, 2 runs (64 to 68 atoms): 550 to 616 s each on 16 vCPUs (AMD EPYC, Intel Xeon).", "optB88-vdW single point on a slab, with a search for lower electronic states, 2 runs (64 to 68 atoms): 158 to 251 s each on 16 vCPUs (AMD EPYC, Intel Xeon).", "RPBE single point on a slab, with a search for lower electronic states, 2 runs (64 to 68 atoms): 142 to 316 s each on 16 vCPUs (AMD EPYC, Intel Xeon).", "rev-vdW-DF2 force constants of an adsorbate by finite differences in the DFT code (68 atoms): 524 s on 16 vCPUs (AMD EPYC)."]}